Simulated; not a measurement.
{"formula": "HgB4O7", "space_group": "Pmn2_1", "property": "elastic stiffness", "method": {"name": "r²SCAN, from the stresses under strains of about 1% with the atoms relaxed, at 0 K", "program": "dft", "known_error": "In our tests of r²SCAN on semiconductors and insulators without moments, the bulk modulus was typically 6% from the measured one (167 crystals), and the shear modulus 4%, mostly too high (57)."}, "notes": ["The constants are the independent ones, in Voigt's notation, with x along a and y in the plane of a and b.", "The first three moduli are a polycrystal's, as Hill's means of Reuss's and Voigt's bounds, and they give the sound speeds and the Debye temperature. The hydrostatic bulk modulus is a single crystal's, in the limit of zero pressure. The minimum conductivity is Cahill's estimate of what vibrations alone would carry in the same solid fully disordered, at high temperature, and isn't the crystal's.", "An elastically stable crystal can still have unstable vibrations.", "The values leave out spin–orbit coupling.", "The remaining notes are on the crystal's structure and ground state.", "The measured crystal that matches it was made under high pressure, and may be only metastable at normal pressure.", "A real form can lie above another if it is made at high pressure or temperature. DFT can also misrank two forms, as r²SCAN puts rutile above anatase, and hcp Co above bcc.", "The gap in r²SCAN is typically 20 to 30% too narrow, by our tests."], "values": {"bulk_modulus_GPa": 144, "shear_modulus_GPa": 89.0, "young_modulus_GPa": 221, "poisson_ratio": 0.24, "elastically_stable": true, "elastic_constants_GPa": {"C11": 295, "C12": 53.6, "C13": 50.2, "C22": 315, "C23": 53.5, "C33": 374, "C44": 104, "C55": 63.7, "C66": 44.8}, "density_g_per_cm3": 6.01, "hydrostatic_bulk_modulus_GPa": 143, "bulk_modulus_bounds_GPa": [143, 144], "shear_modulus_bounds_GPa": [80.3, 97.6], "universal_anisotropy_index": 1.1, "bulk_over_shear_modulus": 1.61, "young_moduli_along_x_y_z_GPa": [281, 300, 359], "linear_compressibilities_along_x_y_z_per_TPa": [2.62, 2.39, 1.98], "longitudinal_sound_speed_km_per_s": 6.6, "transverse_sound_speed_km_per_s": 3.85, "mean_sound_speed_km_per_s": 4.27, "debye_temperature_K": 630, "minimum_lattice_thermal_conductivity_W_per_m_K": 2.0}, "structure": {"cell": {"a": 10.678, "b": 4.39, "c": 4.193}, "sites": [["Hg", "2a", 0, 0.1805, 0], ["B", "4b", 0.1204, 0.6734, 0.4933], ["B", "4b", 0.249, 0.8258, 0.9717], ["O", "2a", 0, 0.7742, 0.3846], ["O", "4b", 0.1343, 0.7287, 0.8321], ["O", "4b", 0.1398, 0.3535, 0.4192], ["O", "4b", 0.2227, 0.8646, 0.3283]], "relaxed_in": "r²SCAN", "starting_structure": "a measured one from the Crystallography Open Database"}, "ground_state": {"method": "r²SCAN", "program": "dft", "energy_above_hull_meV_per_atom": 34, "magnetic_order": "none"}, "notes_on_the_results": {"notes": ["The remaining notes are on the crystal's structure and ground state.", "The crystal lies 34 meV per atom above another structure of this formula, one from the Materials Project in space group Pbca."]}, "run_times": {"this_property": ["r²SCAN relaxation in a fixed cell for the elastic constants, 7 runs (24 atoms, 100 k-points): from 12 s (4 steps) to 24 s (5 steps) on 16 vCPUs (AMD EPYC), summing to 2.0 min."]}}